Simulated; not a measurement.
{"formula": "HgAlF5", "space_group": "Immm", "property": "orbital make-up of the electronic states", "method": {"name": "r²SCAN, with Löwdin's projections of the states", "program": "our DFT code", "known_error": "In our tests on 61 crystals, our DFT code and VASP agreed within 0.05 eV on a centre and 1 point on a share nine times in ten, but another choice of orbitals often changes a share by 10 to 60% of itself, and typically moves a centre by 0.1 eV, or by 0.3 for an early metal's d and 0.7 for a metal's p."}, "notes": ["Our DFT code projects the states on free atoms' orbitals, made orthogonal by Löwdin's method, and our own script averages over energy, so counts and shares are approximate.", "A shell's centre is the mean energy of the middle 80% of its filled states, over all its element's atoms, and its marks are the means around their 10% and 90% points. Its count includes its share of the bonds, so a formally empty shell has one too.", "What a shell has below the lowest energy that is counted, as in the 2s bands of N, O and F, is left out, so its count can be short.", "Energies are from the valence-band top, and states are counted down to −12 eV, or −17 for Hg 5d. A shell may have gaps between its marks, so its centre is a mean and needn't be a level. Weight in a distant band can pull a mark far out, and the centre too.", "The shares of the highest filled and the lowest empty state are means over any states that are degenerate with them. Those within 0.3 eV can differ, since a flatter band nearby can outweigh that state.", "These states are calculated without spin–orbit coupling, which would split Hg 5d.", "The remaining notes are on the crystal's structure and ground state.", "The gap of a halide in r²SCAN is typically 25 to 35% too narrow, by our tests.", "With spin–orbit coupling a gap in r²SCAN is usually too narrow, so it needn't be nearer the real one than the gap without."], "caution": "Some of these results are doubtful; see the notes after them.", "values": {"filled_shells": {"Hg 5d": {"electrons_per_atom": 9.9, "centre_eV": -3.22, "lower_mark_eV": -4.9, "upper_mark_eV": -0.6}, "Al 3p": {"electrons_per_atom": 0.5, "centre_eV": -3.68, "lower_mark_eV": -5.3, "upper_mark_eV": -1.5}, "F 2p": {"electrons_per_atom": 5.7, "centre_eV": -2.36, "lower_mark_eV": -4.9, "upper_mark_eV": -0.6}}, "shares_within_0.3_eV_of_the_valence_band_top_percent": {"F 2p": 59, "Hg 5d": 39, "the rest": 2}, "shares_within_0.3_eV_of_the_conduction_band_bottom_percent": {"F 2p": 10, "Al 3p": 1, "Hg 5d": 1, "the rest": 87}, "shares_of_the_highest_filled_state_percent": {"F 2p": 60, "Hg 5d": 38, "the rest": 2}, "shares_of_the_lowest_empty_state_percent": {"F 2p": 7, "Hg 5d": 1, "the rest": 91}}, "structure": {"cell": {"a": 3.678, "b": 6.603, "c": 7.914}, "sites": [["Hg", "2a", 0, 0, 0], ["Al", "2c", 0.5, 0.5, 0], ["F", "2d", 0.5, 0, 0.5], ["F", "4h", 0, 0.2743, 0.5], ["F", "4i", 0, 0, 0.2751]], "relaxed_in": "r²SCAN", "starting_structure": "a calculated one, made by putting other elements into a structure from the Materials Project or the Crystallography Open Database and relaxing it with the learned potential PET-OMat"}, "ground_state": {"method": "r²SCAN", "program": "our DFT code", "energy_above_hull_meV_per_atom": 46, "magnetic_order": "none"}, "notes_on_the_results": {"notes": ["The rest of the states lies in shells that aren't named, such as most elements' outer s, or in no orbital, as between the atoms. At the conduction-band bottom it is so large that the named shells are a poor description. Most metals' empty p shells aren't projected on, so their neighbours' counts and shares take in part of that weight."]}, "run_times": {"this_property": ["Our DFT code, r²SCAN single point with density of states (7 atoms, 8×8×8 k-mesh, 17×17×17 k-mesh for the density of states): 18 s on 16 vCPUs (Intel Xeon)."]}}